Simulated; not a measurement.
{"formula": "Ba2La2MgTi3O12", "space_group": "R-3m", "property": "lattice thermal conductivity", "of": {"temperature_K": 300}, "method": {"name": "harmonic phonons by finite displacements in r²SCAN", "program": "Our DFT code for the forces and phonopy 4.13 for the interpolation, with our own scripts for the force constants and sums", "known_error": "In our tests of r²SCAN, 11 of 136 crystals with a measured structure had an imaginary mode, and in 7 crystals whose lowest mode was at 20i to 73i cm⁻¹, VASP's lay within 9 cm⁻¹ of it."}, "notes": ["The remaining notes are on the crystal's structure and ground state.", "The gap in r²SCAN is typically 20 to 30% too narrow, by our tests."], "caution": "Some of these results are doubtful; see the notes after them.", "values": {"conductivity_W_per_m_K": null}, "structure": {"cell": {"a": 5.631, "c": 27.176}, "sites": [["Ba", "6c", 0, 0, 0.1244], ["La", "6c", 0, 0, 0.3739], ["Mg", "3a", 0, 0, 0], ["Ti", "3b", 0, 0, 0.5], ["Ti", "6c", 0, 0, 0.2526], ["O", "18h", 0.158, 0.842, 0.7068], ["O", "18h", 0.1618, 0.8382, 0.4565]], "relaxed_in": "r²SCAN", "starting_structure": "a calculated one from the Materials Project"}, "ground_state": {"method": "r²SCAN", "program": "our DFT code", "energy_above_hull_meV_per_atom": 23, "magnetic_order": "none"}, "notes_on_the_results": {"notes": ["No conductivity was calculated, since the Boltzmann equation needs every phonon to be real.", "There are imaginary modes at 4 of the 4 wavevectors that were calculated. The lowest calculated mode is 171i cm⁻¹ at Γ. It has 100% of its kinetic energy on O, and moves the atoms mostly perpendicular to c. O moves furthest. So the crystal would distort at 0 K, unless zero-point motion prevents it. Heat can make such a structure stable, which harmonic phonons can't show.", "The remaining notes are on the crystal's structure and ground state.", "Another structure of this formula, one from the Materials Project in space group P-1, lies 14 meV per atom below the crystal."]}, "run_times": {"this_property": ["Our DFT code, r²SCAN single point, 44 runs: from 21 s (20 atoms, 128 k-points) to 4.0 min (40 atoms, 64 k-points) on 4 vCPUs, summing to 74 min.", "Our DFT code, r²SCAN single point, 17 runs: from 12 s (20 atoms, 128 k-points) to 75 s (40 atoms, 64 k-points) on 16 vCPUs, summing to 10 min.", "Our DFT code, r²SCAN single point, 6 runs (40 atoms, 64 k-points): 4 s each on one H100 GPU, summing to 24 s.", "Our DFT code, r²SCAN DFPT permittivity and Born charges with their ground state (20 atoms, 64 k-points, further k-points of its own for the field's response): 41 s on 4 vCPUs (AMD EPYC).", "phonopy, phonon spectrum and thermal properties from given force constants (20 atoms): 6 s on 4 vCPUs (AMD EPYC).", "phonopy, phonon density of states from given force constants (20 atoms): 4 s on 4 vCPUs (AMD EPYC).", "Together these used 7.8 vCPU-hours and 24 s of an H100."]}}